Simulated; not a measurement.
{"formula": "TlMnSnCl5", "space_group": "C2/c", "property": "relaxed structure and formation energy", "method": {"name": "r²SCAN+U+rVV10 (U = 1.7 eV on Mn)", "program": "our DFT code", "known_error": "On oxides and halides with a U in our tests, it missed measured formation enthalpies by 0.03 eV per atom and volumes by 2% on average. Its competing phases and elements may have used any of our builds. Put on one zero, their energies agreed within 0.13 meV per atom in nine of ten, but about one magnetic run in fifty ended in another state."}, "notes": ["A learned potential took the relaxation's first steps, and DFT finished it. No distortion of lower symmetry was looked for, except any that an order of spins or orbitals brings, so the crystal may be unstable against one.", "The values with spin–orbit coupling rest on a further run, with no atom moved and the spins started along c. All the others leave it out. In our tests on six compounds, our DFT code and VASP differed by 0.01 eV per atom on average in the coupling's effect on the formation energy.", "The hull is built from a list of measured and predicted phases of these elements, in the same method. Most of those were relaxed by a learned potential and then loosely by DFT, which in a few left the potential's cell as it was.", "The energies of the metals with a U, and of O₂, F₂ and Cl₂, each have a shift that is fitted to measured formation enthalpies.", "A label such as Cl1 counts that element's sites, in the structure's order.", "The formation energy is relative to hcp Tl, Mn's fitted energy, grey Sn and Cl₂'s fitted energy.", "Our list of phases has no other structure of this formula, so none was compared.", "In our tests on five chlorides and bromides, the gap in r²SCAN with a U was up to 1.5 eV too narrow.", "With spin–orbit coupling a gap in r²SCAN+U+rVV10 is usually too narrow, so it needn't be nearer the real one than the gap without.", "r²SCAN+U+rVV10 can choose the wrong magnetic order, or give one to a crystal that really has none."], "values": {"formation_energy_eV_per_atom": -1.262, "energy_above_hull_meV_per_atom": 92, "band_gap_eV": 3.17, "gap_is_direct": false, "least_direct_gap_eV": 3.37, "density_g_per_cm3": 3.82, "volume_Å3_per_atom": 30.21, "magnetic_order": "antiferromagnetic", "kind_of_order_is_decided_in_this_method": true, "net_moment_μB_per_formula_unit": 0.0, "formation_energy_with_spin_orbit_eV_per_atom": -1.234, "band_gap_with_spin_orbit_eV": 3.02, "dimensions_of_bonding": 3, "is_polar": false, "nearest_neighbours_Å": {"Mn–Cl": 2.37, "Sn–Cl": 2.73, "Tl–Cl": 3.05}, "neighbours": {"Tl": "5 Cl (1 at 3.05, 2 at 3.14 and 2 at 3.34 Å) [4 more Cl at 3.78 to 3.84 Å]", "Mn": "4 Cl (2 at 2.37 and 2 at 2.39 Å) [MnCl₄ tetrahedron, angles 101 to 117°]", "Sn": "6 Cl (2 at 2.73, 2 at 2.88 and 2 at 2.89 Å) [SnCl₆ octahedron, angles 79 to 101°]", "Cl1": "2 Sn at 2.73 Å (123° apart) and 1 Tl at 3.05 Å", "Cl2": "1 Mn at 2.37 Å, 1 Sn at 2.88 Å and 1 Tl at 3.14 Å", "Cl3": "1 Mn at 2.39 Å, 1 Sn at 2.89 Å (Mn–Cl–Sn 127°) and 1 Tl at 3.34 Å"}, "lowest_mixture_of_other_formulas": [{"formula": "TlMnCl3", "space_group": "Pnma", "share_of_atoms": 0.625, "formation_energy_eV_per_atom": -1.48, "structure_is_from": "the Materials Project"}, {"formula": "SnCl2", "space_group": "Pnma", "share_of_atoms": 0.375, "formation_energy_eV_per_atom": -1.144, "structure_is_from": "the Materials Project"}], "energy_above_that_mixture_meV_per_atom": 92}, "structure": {"cell": {"a": 8.865, "b": 12.291, "c": 9.603, "beta": 112.49}, "sites": [["Tl", "4e", 0, 0.3531, 0.25], ["Mn", "4e", 0, 0.6813, 0.25], ["Sn", "4a", 0, 0, 0], ["Cl", "4e", 0, 0.1052, 0.25], ["Cl", "8f", 0.1281, 0.209, 0.6248], ["Cl", "8f", 0.1744, 0.4279, 0.9532]], "relaxed_in": "r²SCAN+U+rVV10 (U = 1.7 eV on Mn)", "before_relaxation": {"source": "a calculated one from the Alexandria database", "space_group": "C2/c", "cell": {"a": 9.218, "b": 12.351, "c": 10.15, "beta": 113.82}, "sites": [["Tl", "4e", 0, 0.3432, 0.25], ["Mn", "4e", 0, 0.6832, 0.25], ["Sn", "4a", 0, 0, 0], ["Cl", "4e", 0, 0.0914, 0.25], ["Cl", "8f", 0.12, 0.2097, 0.6288], ["Cl", "8f", 0.1753, 0.4323, 0.9301]]}}, "notes_on_the_results": {"notes": ["Through its 5 Cl, Tl shares edges with 1 Mn and 2 Sn, and corners with 2 Mn and 2 Sn. Through its 4 Cl, Mn shares an edge with 1 Tl, and corners with 2 Tl and 4 Sn. Through its 6 Cl, Sn shares edges with 2 Tl, and corners with 2 Tl, 4 Mn and 2 Sn (Sn–Cl–Sn 123°).", "Occupations of the d shells' natural orbitals, out of 1 for each spin, with U = 1.7 eV on Mn: Mn, majority 1.00 × 3, 0.99 × 2 and minority 0.08, 0.07, 0.06, 0.04, 0.03.", "The band gap is indirect, from the zone-boundary point k = (0, 1, 0) to the zone-boundary point k = (0.5, 0.5, −0.5). The least direct gap lies at a point near k = (0.36, 0.45, −0.05). Here k is in the reciprocal axes of the conventional cell."]}, "run_times": {"relaxation_and_ground_state": ["The learned potential PET-OMat, first guess at the structure, which DFT may not use (16 atoms): 7 s on 4 vCPUs (AMD EPYC).", "Our DFT code, r²SCAN+U+rVV10 single point, 14 runs (spin-polarised): from 5 s (16 atoms, 24 k-points, light settings) to 28 s (32 atoms, 18 k-points, light settings) on 16 vCPUs, summing to 3.4 min.", "Our DFT code, r²SCAN+U+rVV10 relaxation, 3 runs (16 atoms, spin-polarised): from 10 s (3×3×3 k-mesh, 7 steps) to 38 s (84 k-points, 2 steps) on 16 vCPUs, summing to 63 s.", "Our DFT code, r²SCAN+U+rVV10 single point with band energies, 4 runs (16 atoms, spin-polarised): from 15 s (16 k-points, bands at 13 k-points) to 53 s (84 k-points, bands at 57 k-points) on 16 vCPUs, summing to 2.2 min.", "Our DFT code, r²SCAN+U+rVV10+SOC single point with band energies, 2 runs (16 atoms, 16 k-points): 53 s (bands at 13 k-points) and 78 s (with a search for the band edges over many further k-points) on 16 vCPUs (Intel Xeon).", "Together these used 2.4 vCPU-hours."]}}